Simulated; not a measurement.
{"formula": "C10H16N10OS2", "space_group": "P-1", "property": "electric field gradients and quadrupole couplings", "method": {"name": "r²SCAN+rVV10", "program": "dft", "known_error": "In our tests on 74 crystals, 83 quadrupole couplings of various elements lay typically 10% from the measured ones, and within 25% four times in five, though small ones can be far off."}, "notes": ["The gradients are for atoms at rest. Vzz is the tensor's principal value of largest size. A coupling is the size of eQVzz/h, for the isotope's tabulated quadrupole moment Q (Stone, IAEA, INDC(NDS)-0833, 2021). A site's number counts its element's sites in the structure's order.", "Our tests had no ²H, and no ¹⁴N in a molecule. Where water or a CH₃, NH₃ or NH₄ group turns, a measured coupling is an average, and can be far smaller.", "The remaining notes are on the crystal's structure and ground state.", "In a crystal of molecules, the gap in r²SCAN+rVV10 was typically 35 to 45% narrower than by G₀W₀ in our tests."], "caution": "Some of these results are doubtful; see the notes after them.", "structure": {"cell": {"a": 7.68, "b": 7.804, "c": 15.086, "alpha": 82.31, "beta": 90.31, "gamma": 60.96}, "sites": [["C", "2i", 0.0304, 0.2338, 0.0044], ["C", "2i", 0.08, 0.3868, 0.3373], ["C", "2i", 0.1082, 0.7136, 0.9277], ["C", "2i", 0.1774, 0.243, 0.8846], ["C", "2i", 0.1364, 0.2078, 0.3906], ["C", "2i", 0.1791, 0.9225, 0.7209], ["C", "2i", 0.2172, 0.3919, 0.4605], ["C", "2i", 0.295, 0.0581, 0.9341], ["C", "2i", 0.2963, 0.4503, 0.5296], ["C", "2i", 0.4588, 0.7438, 0.2553], ["H", "2i", 0.0068, 0.7824, 0.3334], ["H", "2i", 0.0101, 0.4359, 0.2698], ["H", "2i", 0.0657, 0.8674, 0.232], ["H", "2i", 0.123, 0.0808, 0.3799], ["H", "2i", 0.2031, 0.3011, 0.8201], ["H", "2i", 0.2408, 0.5668, 0.9398], ["H", "2i", 0.2471, 0.9392, 0.0613], ["H", "2i", 0.1927, 0.4132, 0.1128], ["H", "2i", 0.273, 0.1079, 0.5247], ["H", "2i", 0.2721, 0.6018, 0.5198], ["H", "2i", 0.3332, 0.6515, 0.8031], ["H", "2i", 0.3603, 0.3327, 0.1882], ["H", "2i", 0.4327, 0.9315, 0.9217], ["H", "2i", 0.3643, 0.0333, 0.1971], ["H", "2i", 0.4329, 0.5255, 0.6614], ["H", "2i", 0.4855, 0.9603, 0.3039], ["O", "2i", 0.3128, 0.2892, 0.141], ["N", "2i", 0.0197, 0.1003, 0.7149], ["N", "2i", -0.0138, 0.6489, 0.0716], ["N", "2i", 0.0702, 0.8404, 0.8563], ["N", "2i", 0.1287, 0.5013, 0.3814], ["N", "2i", 0.1993, 0.0553, 0.0094], ["N", "2i", 0.2046, 0.7875, 0.7935], ["N", "2i", 0.2235, 0.2133, 0.4683], ["N", "2i", 0.3878, 0.3234, 0.6008], ["N", "2i", 0.4525, 0.3837, 0.6673], ["N", "2i", 0.4338, 0.9247, 0.251], ["S", "2i", 0.3511, 0.8512, 0.6432], ["S", "2i", 0.3875, 0.6621, 0.1706]], "relaxed_in": "r²SCAN+rVV10", "starting_structure": "a measured one from the Crystallography Open Database"}, "values": {"sites": {"C1": {"Vzz_1e21_V_per_m2": -1.51, "asymmetry": 0.58}, "C2": {"Vzz_1e21_V_per_m2": -1.71, "asymmetry": 0.35}, "C3": {"Vzz_1e21_V_per_m2": 2.19, "asymmetry": 0.43}, "C4": {"Vzz_1e21_V_per_m2": -1.68, "asymmetry": 0.28}, "C5": {"Vzz_1e21_V_per_m2": -2.45, "asymmetry": 0.15}, "C6": {"Vzz_1e21_V_per_m2": 2.59, "asymmetry": 0.58}, "C7": {"Vzz_1e21_V_per_m2": -1.63, "asymmetry": 0.48}, "C8": {"Vzz_1e21_V_per_m2": -2.73, "asymmetry": 0.02}, "C9": {"Vzz_1e21_V_per_m2": 2.02, "asymmetry": 0.45}, "C10": {"Vzz_1e21_V_per_m2": 2.57, "asymmetry": 0.62}, "H1": {"Vzz_1e21_V_per_m2": 2.96, "asymmetry": 0.14, "isotope": "2H", "quadrupole_coupling_size_MHz": 0.205, "highest_NQR_line_MHz": 0.16}, "H2": {"Vzz_1e21_V_per_m2": 3.0, "asymmetry": 0.09, "isotope": "2H", "quadrupole_coupling_size_MHz": 0.208, "highest_NQR_line_MHz": 0.16}, "H3": {"Vzz_1e21_V_per_m2": 3.3, "asymmetry": 0.14, "isotope": "2H", "quadrupole_coupling_size_MHz": 0.228, "highest_NQR_line_MHz": 0.179}, "H4": {"Vzz_1e21_V_per_m2": 2.94, "asymmetry": 0.09, "isotope": "2H", "quadrupole_coupling_size_MHz": 0.203, "highest_NQR_line_MHz": 0.157}, "H5": {"Vzz_1e21_V_per_m2": 3.03, "asymmetry": 0.09, "isotope": "2H", "quadrupole_coupling_size_MHz": 0.209, "highest_NQR_line_MHz": 0.162}, "H6": {"Vzz_1e21_V_per_m2": 2.66, "asymmetry": 0.08, "isotope": "2H", "quadrupole_coupling_size_MHz": 0.184, "highest_NQR_line_MHz": 0.142}, "H7": {"Vzz_1e21_V_per_m2": 2.97, "asymmetry": 0.13, "isotope": "2H", "quadrupole_coupling_size_MHz": 0.205, "highest_NQR_line_MHz": 0.161}, "H8": {"Vzz_1e21_V_per_m2": 2.89, "asymmetry": 0.15, "isotope": "2H", "quadrupole_coupling_size_MHz": 0.2, "highest_NQR_line_MHz": 0.157}, "H9": {"Vzz_1e21_V_per_m2": 3.02, "asymmetry": 0.13, "isotope": "2H", "quadrupole_coupling_size_MHz": 0.208, "highest_NQR_line_MHz": 0.163}, "H10": {"Vzz_1e21_V_per_m2": 2.68, "asymmetry": 0.08, "isotope": "2H", "quadrupole_coupling_size_MHz": 0.185, "highest_NQR_line_MHz": 0.143}, "H11": {"Vzz_1e21_V_per_m2": 2.83, "asymmetry": 0.22, "isotope": "2H", "quadrupole_coupling_size_MHz": 0.196, "highest_NQR_line_MHz": 0.158}, "H12": {"Vzz_1e21_V_per_m2": 4.21, "asymmetry": 0.1, "isotope": "2H", "quadrupole_coupling_size_MHz": 0.291, "highest_NQR_line_MHz": 0.226}, "H13": {"Vzz_1e21_V_per_m2": 2.72, "asymmetry": 0.09, "isotope": "2H", "quadrupole_coupling_size_MHz": 0.188, "highest_NQR_line_MHz": 0.145}, "H14": {"Vzz_1e21_V_per_m2": 3.16, "asymmetry": 0.15, "isotope": "2H", "quadrupole_coupling_size_MHz": 0.218, "highest_NQR_line_MHz": 0.172}, "H15": {"Vzz_1e21_V_per_m2": 2.76, "asymmetry": 0.23, "isotope": "2H", "quadrupole_coupling_size_MHz": 0.191, "highest_NQR_line_MHz": 0.154}, "H16": {"Vzz_1e21_V_per_m2": 3.35, "asymmetry": 0.15, "isotope": "2H", "quadrupole_coupling_size_MHz": 0.231, "highest_NQR_line_MHz": 0.182}, "O": {"Vzz_1e21_V_per_m2": -13.8, "asymmetry": 0.86, "isotope": "17O", "quadrupole_coupling_size_MHz": 8.56, "highest_NQR_line_MHz": 2.32}, "N1": {"Vzz_1e21_V_per_m2": -5.95, "asymmetry": 0.54, "Vzz_axis": "at 86° to the line to its nearest atom, an H", "isotope": "14N", "quadrupole_coupling_size_MHz": 2.94, "highest_NQR_line_MHz": 2.6}, "N2": {"Vzz_1e21_V_per_m2": -7.15, "asymmetry": 0.11, "Vzz_axis": "at 53° to its shortest bond (to C)", "isotope": "14N", "quadrupole_coupling_size_MHz": 3.54, "highest_NQR_line_MHz": 2.74}, "N3": {"Vzz_1e21_V_per_m2": -10.3, "asymmetry": 0.46, "Vzz_axis": "at 43° to its shortest bond (to C)", "isotope": "14N", "quadrupole_coupling_size_MHz": 5.08, "highest_NQR_line_MHz": 4.39}, "N4": {"Vzz_1e21_V_per_m2": -7.49, "asymmetry": 0.07, "Vzz_axis": "at 53° to its shortest bond (to C)", "isotope": "14N", "quadrupole_coupling_size_MHz": 3.7, "highest_NQR_line_MHz": 2.84}, "N5": {"Vzz_1e21_V_per_m2": -4.19, "asymmetry": 0.42, "Vzz_axis": "at 90° to the line to its nearest atom, an H", "isotope": "14N", "quadrupole_coupling_size_MHz": 2.07, "highest_NQR_line_MHz": 1.77}, "N6": {"Vzz_1e21_V_per_m2": -8.86, "asymmetry": 0.59, "Vzz_axis": "at 88° to the line to its nearest atom, an H", "isotope": "14N", "quadrupole_coupling_size_MHz": 4.38, "highest_NQR_line_MHz": 3.93}, "N7": {"Vzz_1e21_V_per_m2": -4.22, "asymmetry": 0.41, "Vzz_axis": "at 89° to the line to its nearest atom, an H", "isotope": "14N", "quadrupole_coupling_size_MHz": 2.08, "highest_NQR_line_MHz": 1.78}, "N8": {"Vzz_1e21_V_per_m2": -10.3, "asymmetry": 0.41, "Vzz_axis": "at 44° to its shortest bond (to C)", "isotope": "14N", "quadrupole_coupling_size_MHz": 5.1, "highest_NQR_line_MHz": 4.35}, "N9": {"Vzz_1e21_V_per_m2": -8.72, "asymmetry": 0.63, "Vzz_axis": "at 89° to the line to its nearest atom, an H", "isotope": "14N", "quadrupole_coupling_size_MHz": 4.31, "highest_NQR_line_MHz": 3.91}, "N10": {"Vzz_1e21_V_per_m2": -6.28, "asymmetry": 0.46, "Vzz_axis": "at 89° to the line to its nearest atom, an H", "isotope": "14N", "quadrupole_coupling_size_MHz": 3.1, "highest_NQR_line_MHz": 2.69}, "S1": {"Vzz_1e21_V_per_m2": 21.7, "asymmetry": 0.4, "isotope": "33S", "quadrupole_coupling_size_MHz": 36.4, "highest_NQR_line_MHz": 18.7}, "S2": {"Vzz_1e21_V_per_m2": 21.5, "asymmetry": 0.42, "isotope": "33S", "quadrupole_coupling_size_MHz": 36.1, "highest_NQR_line_MHz": 18.6}}}, "ground_state": {"method": "r²SCAN+rVV10", "program": "dft", "energy_above_hull_meV_per_atom": 176, "magnetic_order": "none"}, "notes_on_the_results": {"notes": ["By Löwdin's projections, N3's p orbital along the axis of Vzz holds 1.57 electrons, and the two across it 1.10 each on average; N6's p orbital along the axis of Vzz holds 1.58 electrons, and the two across it 1.17 each on average; N8's p orbital along the axis of Vzz holds 1.58 electrons, and the two across it 1.10 each on average. These counts move charge from anions to cations, so they compare only between sites with like neighbours, and to about 0.03 electron. In our tests such counts followed large changes of a gradient, but not always those of about 10%.", "Where the asymmetry is near 1, Vzz's sign and axis say little.", "The remaining notes are on the crystal's structure and ground state.", "Its volume ends 7% smaller than in the measured structure from which it began. The calculation leaves out thermal and zero-point expansion."]}, "run_times": {"this_property": ["r²SCAN+rVV10 single point with electric field gradients (78 atoms, 60 k-points): 51 s on 16 vCPUs (Intel Xeon).", "r²SCAN+rVV10 single point (78 atoms, 60 k-points): 2.4 min on 16 vCPUs (Intel Xeon).", "Together these used 51 vCPU-minutes."]}}